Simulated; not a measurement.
{"formula": "Y2Pt3Zn5", "space_group": "Cmc2_1", "property": "plasma frequency and Fermi velocity", "method": {"name": "r²SCAN", "program": "The DFT code and BoltzTraP2 26.3.1", "known_error": "In our tests on 28 metals, its plasma frequencies missed the measured ones by 13% in the median and were mostly too high, most of all in the magnets Fe and FeSn, at 1.7 and 2.6 times the measured."}, "notes": ["BoltzTraP2 interpolated the bands from 704 irreducible k-points. The sums over the Fermi surface are at 300 K, without spin–orbit coupling. The plasma frequency is Drude's, unscreened. All electrons are taken to have one mean free path λ, which isn't calculated. Correlations that make electrons heavier are left out."], "structure": {"cell": {"a": 4.296, "b": 24.22, "c": 6.845}, "sites": [["Y", "4a", 0, 0.0216, 0], ["Y", "4a", 0, 0.3228, 0.061], ["Pt", "4a", 0, 0.1092, 0.733], ["Pt", "4a", 0, 0.2669, 0.5818], ["Pt", "4a", 0, 0.4499, 0.7845], ["Zn", "4a", 0, 0.1047, 0.3518], ["Zn", "4a", 0, 0.2038, 0.8885], ["Zn", "4a", 0, 0.208, 0.2677], ["Zn", "4a", 0, 0.3724, 0.5117], ["Zn", "4a", 0, 0.447, 0.1764]], "relaxed_in": "r²SCAN", "starting_structure": "a calculated one from the Alexandria database"}, "values": {"plasma_frequency_eV": 3.27, "rms_fermi_velocity_1e5_m_per_s": 4.29, "resistivity_times_mean_free_path_1e-16_ohm_m2": 21.2, "lowest_plasma_frequency_eV": 1.93, "highest_plasma_frequency_eV": 4.54, "resistivity_times_mean_free_path_along_best_axis_1e-16_ohm_m2": 11.4, "resistivity_times_mean_free_path_along_worst_axis_1e-16_ohm_m2": 53.9}, "ground_state": {"method": "r²SCAN", "program": "dft", "energy_above_hull_meV_per_atom": 43, "magnetic_order": "none"}, "notes_on_the_results": {"notes": ["The plasma frequency is 4.54 eV along a, 2.78 along c and 1.93 along b, with a root mean square of 3.27. On their own k-mesh, these sums have 0.40 states per eV and atom at the Fermi level.", "The resistivity times λ is 11.4 × 10⁻¹⁶ Ω m² along a, 28.9 along c and 53.9 along b, with a harmonic mean of 21.2."]}, "run_times": {"this_property": ["r²SCAN single point with band energies, 7 runs (20 atoms, 120 k-points): from 32 s (bands at 62 k-points) to 3.7 min (bands at 704 k-points) on 16 vCPUs, summing to 9.7 min.", "BoltzTraP2, band interpolation and Boltzmann transport, 4 runs (20 atoms, 12 bands): from 3 s (62 irreducible k-points) to 6 s (704 irreducible k-points) on 4 vCPUs (Intel Xeon), summing to 16 s.", "Together these used 2.6 vCPU-hours."]}}